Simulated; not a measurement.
{"formula": "BaPdCuSi", "space_group": "R3m", "property": "plasma frequency and Fermi velocity", "method": {"name": "r²SCAN", "program": "The DFT code and BoltzTraP2 26.3.1", "known_error": "In our tests on 28 metals, its plasma frequencies missed the measured ones by 13% in the median and were mostly too high, most of all in the magnets Fe and FeSn, at 1.7 and 2.6 times the measured."}, "notes": ["BoltzTraP2 interpolated the bands from 765 irreducible k-points. The sums over the Fermi surface are at 300 K, without spin–orbit coupling. The plasma frequency is Drude's, unscreened. All electrons are taken to have one mean free path λ, which isn't calculated. Correlations that make electrons heavier are left out."], "structure": {"cell": {"a": 4.258, "c": 16.945}, "sites": [["Ba", "3a", 0, 0, 0], ["Pd", "3a", 0, 0, 0.1915], ["Cu", "3a", 0, 0, 0.8121], ["Si", "3a", 0, 0, 0.502]], "relaxed_in": "r²SCAN", "starting_structure": "a calculated one from the Alexandria database"}, "values": {"plasma_frequency_eV": 5.03, "rms_fermi_velocity_1e5_m_per_s": 7.43, "resistivity_times_mean_free_path_1e-16_ohm_m2": 16.0, "lowest_plasma_frequency_eV": 1.34, "highest_plasma_frequency_eV": 6.08, "resistivity_times_mean_free_path_along_best_axis_1e-16_ohm_m2": 11.1, "resistivity_times_mean_free_path_along_worst_axis_1e-16_ohm_m2": 135}, "ground_state": {"method": "r²SCAN", "program": "dft", "energy_above_hull_meV_per_atom": 96, "magnetic_order": "none"}, "notes_on_the_results": {"notes": ["The plasma frequency is 6.08 eV in the ab plane and 1.34 along c, with a root mean square of 5.03. On their own k-mesh, these sums have 0.39 states per eV and atom at the Fermi level.", "The resistivity times λ is 11.1 × 10⁻¹⁶ Ω m² in the ab plane and 135 along c, with a harmonic mean of 16.0."]}, "run_times": {"this_property": ["r²SCAN single point with band energies, 4 runs (4 atoms, 675 k-points): from 15 s (bands at 111 k-points) to 38 s (bands at 320 k-points) on 4 vCPUs, summing to 1.8 min.", "r²SCAN single point with band energies (4 atoms, 675 k-points, bands at 765 k-points): 11 s on 16 vCPUs (AMD EPYC).", "BoltzTraP2, band interpolation and Boltzmann transport, 3 runs (4 atoms, 3 bands): from 7 s (264 irreducible k-points) to 11 s (765 irreducible k-points) on 4 vCPUs (AMD EPYC), summing to 29 s.", "Together these used 12 vCPU-minutes."]}}